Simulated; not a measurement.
{"formula": "NaBaScF6", "space_group": "P-31c", "property": "band gap", "method": {"name": "HSE06, without phonons or spin–orbit coupling, but for the values that name the coupling", "program": "dft"}, "values": {"band_gap_eV": 9.17, "gap_type": "direct", "valence_top_at": "Γ", "conduction_bottom_at": "Γ", "least_direct_gap_eV": 9.17, "band_gap_with_spin_orbit_eV": 9.16}, "structure": {"cell": {"a": 5.689, "c": 10.902}, "sites": [["Na", "2c", "1/3", "2/3", 0.25], ["Ba", "2b", 0, 0, 0], ["Sc", "2d", "2/3", "1/3", 0.25], ["F", "12i", 0.0327, 0.3823, 0.6451]], "relaxed_in": "r²SCAN", "starting_structure": "a calculated one from the Alexandria database"}, "ground_state": {"method": "r²SCAN", "program": "dft", "energy_above_hull_meV_per_atom": 39, "band_gap_eV": 7.84, "magnetic_order": "none"}, "notes_on_the_results": {"notes": ["The gap with spin–orbit coupling is HSE06's, less the 0.01 eV that the coupling takes from the gap in r²SCAN on this structure."], "on_the_method": {"known_error": "In our tests on 19 halides to which it gave over 6 eV, HSE06 was 2 eV narrower than the measured gap on average."}}, "run_times": {"this_property": ["HSE06 single point with band energies (18 atoms, 32 k-points, bands at 2 k-points): 16 s on 16 vCPUs (AMD EPYC).", "r²SCAN+SOC single point with band energies (18 atoms, 48 k-points, with a search for the band edges over many further k-points): 9 s on 16 vCPUs (AMD EPYC).", "Together these used 6.7 vCPU-minutes.", "Of these, the runs added for a study of the band edges with spin–orbit coupling (methods run: r²SCAN+SOC) used 2.4 vCPU-minutes.", "A calculation may also rest on runs that weren't added for it."]}}